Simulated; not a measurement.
{"title": "Self-diffusion of Si in NiSi₂, by Si vacancies", "series": ["Guests in NiSi₂, on the Si site"], "method": "Plane-wave PAW DFT in our DFT code, in a neutral periodic cell of the ideal crystal, of fixed size, at 0 K, with no zero-point energy or spin–orbit coupling. The learned potential PET-MAD-S 1.6 proposed starting structures, and gives none of the values. r²SCAN relaxed them with quicker settings: a 2×2×2 k-mesh, a smearing of 0.2 eV, coarser grids, larger cores for a host's late metals, and plane waves that fade out around 390 eV. r²SCAN's energies are single points at those structures, on a 5×5×5 mesh (interpolated from a coarser one) with that cutoff at 510 eV and a search for lower electronic and magnetic states, and are extrapolated from a smearing of 0.1 eV to none. PBEsol, RPBE and optB86b-vdW gave single points on the coarse mesh, with spin only where r²SCAN has moments and with those structures stretched to each one's own lattice, and take r²SCAN's correction for the mesh.", "search": "The potential found 13 forms and tried 67 paths between them. r²SCAN then made 13 relaxations, screened the saddles that could matter by single points, and made 2 climbing-image elastic bands, from bent starts. No saddle's vibrations were calculated. The search allows one vacancy, within 4.9 Å of the guest, and at most one host atom on a wrong site, so it leaves out clusters of vacancies. This is diffusion through the perfect lattice, while in a real film grain boundaries are often much faster.", "definitions": "The guest is one marked atom of the host's. The migration barrier is the highest saddle of the lowest path found on which the guest can travel without end, over the defect's lowest form. The activation energy also has the cost of making the vacancy. A removed host atom goes to a reservoir at either of two limits. Each is where the host meets that pure element (face-centred cubic Ni; diamond-cubic Si) or, if that comes first, where the other element's vacancies cost nothing. Each method has its own limits, which are named as in r²SCAN. These are outer bounds, which ignore antisites, the host's other compounds and any that the guest would form. A relaxation volume is by how much the defect would swell a free crystal, and directions are on the conventional cell's three axes.", "known_errors": "Against measurements, the main method's activation energies with equilibrium vacancies, taken at a pure element's chemical potential or midway between the two and not at these records' narrower limits, were 51% off on average (2.25 eV, and at worst 101% too high, for Mo in MoSi₂) for 10 cases in TiC, ZrC, NbC, NiAl, MoSi₂, TiSi₂, CoSi₂ and TiN, and 9 were too high. That misses our mark for the values. The other functionals erred alike. The cell's size and the search's limits explain a part. The rest, which wasn't tested, is probably that real samples are off stoichiometry, and diffuse by clusters of defects or along boundaries. So diffusion in a real film may be many decades faster. The barrier wasn't checked apart from the other terms. In tests, a final mesh 1.6 times as dense moved 9 barriers by 0.01 eV on average (0.4% of their size, and 0.03 eV at most), and 21 vacancies' formation energies by 0.03 eV on average (1.4% of their size, and 0.13 eV at most). Cells of twice the size moved 14 barriers by 0.09 eV on average (3.0% of their size, and 0.39 eV at most), and 12 vacancies' formation energies by 0.07 eV on average (2.3% of their size, and 0.29 eV at most). VASP in our DFT code's place moved 7 barriers by 0.01 eV on average (0.3% of their size, and 0.02 eV at most), and 4 vacancies' formation energies by 0.01 eV on average (0.3% of their size, and 0.02 eV at most). The search can miss a lower path or form. Of 53 routes that a test searched again, twice as hard and with other potentials, 4 ended with a saddle or a resting form over 0.1 eV lower, and 2 with one that much higher, by up to 23% of the barrier. ", "doubts": ["Some of these results are doubtful; see the notes after them."], "host": {"name": "NiSi₂", "structure": "fluorite", "space_group": "Fm-3m (225)", "r²SCAN lattice constants, Å": [5.386, 5.386, 5.386], "r²SCAN bulk modulus, GPa": 161, "supercell": "192 sites, at least 15.23 Å from their images", "formation energy, eV per atom": {"r²SCAN": -0.35, "PBEsol": -0.45, "RPBE": -0.31, "optB86b-vdW": -0.33}, "r²SCAN mean Bader charges, e": {"Ni": -0.97, "Si": 0.49}, "r²SCAN chemical potentials, in eV from the pure elements'": {"Ni-rich (where Si vacancies cost nothing)": {"Ni": -0.71, "Si": -0.17}, "Si-rich": {"Ni": -1.05, "Si": 0.0}}}, "values": {"migration barrier, eV": {"r²SCAN": 1.38, "PBEsol": 1.24, "RPBE": 1.2, "optB86b-vdW": 1.17}, "vacancy's formation energy, eV": {"against pure Si": {"r²SCAN": 0.17, "PBEsol": 0.71, "RPBE": 0.59, "optB86b-vdW": 0.56}, "Ni-rich (where Si vacancies cost nothing)": {"r²SCAN": 0.0, "PBEsol": 0.03, "RPBE": 0.12, "optB86b-vdW": 0.07}, "Si-rich": {"r²SCAN": 0.17, "PBEsol": 0.71, "RPBE": 0.59, "optB86b-vdW": 0.56}}, "activation energy with equilibrium vacancies, eV": {"Ni-rich (where Si vacancies cost nothing)": {"r²SCAN": 1.38, "PBEsol": 1.27, "RPBE": 1.32, "optB86b-vdW": 1.24}, "Si-rich": {"r²SCAN": 1.55, "PBEsol": 1.95, "RPBE": 1.79, "optB86b-vdW": 1.73}}, "directions": "That barrier is for travel in all three dimensions.", "agreement": "r²SCAN, PBEsol, RPBE and optB86b-vdW put the migration barrier from 1.17 to 1.38 eV, a spread of 15% of r²SCAN's value."}, "rates": {"about": "Each is log₁₀ of a rate in s⁻¹, as ν exp(−E/kT) with that functional's energy. ν is 6.2 THz, the frequency in a sine-shaped well of the limiting hop's r²SCAN height, length and mass. That leaves out the entropy and the number of equivalent hops, which can add two or more decades, and an error of 0.1 eV is 0.75 decades at 400 °C.", "one vacancy's passages over the highest saddle": {"100 °C": {"r²SCAN": -5.9, "PBEsol": -4.0, "RPBE": -3.4, "optB86b-vdW": -3.0}, "400 °C": {"r²SCAN": 2.4, "PBEsol": 3.5, "RPBE": 3.8, "optB86b-vdW": 4.0}, "800 °C": {"r²SCAN": 6.3, "PBEsol": 7.0, "RPBE": 7.1, "optB86b-vdW": 7.3}}}, "the lowest form, in r²SCAN": {"form": "The guest is on a site of Si, 0.11 Å from its centre. Empty site: Si (2.6 Å from the guest).", "guest's nearest atoms' distances, Å": {"Ni": [2.31, 2.31, 2.39, 2.4], "Si": [2.68, 2.68, 2.68, 2.68, 2.76]}, "guest's Bader charge, e": 0.46, "guest's Bader volume, Å³": 14.2, "guest's moment, μB": 0.0, "relaxation volume, Å³": -9.2, "atoms around the guest (x y z from it, Å)": "Ni 1.18 -1.40 1.40; Ni 1.18 1.40 -1.40; Ni -1.45 1.35 1.35; Ni -1.45 -1.35 -1.35; Si -0.09 2.68 0.00; Si -0.10 -2.68 0.00; Si -0.10 0.00 -2.68; Si -0.10 0.00 2.68; Si -2.76 0.00 0.00"}, "the highest saddle, in r²SCAN": {"on a hop in which": "an atom of Si moves 2.48 Å", "that atom's nearest atoms' distances, Å": {"Ni": [2.12, 2.12]}, "guest's nearest atoms' distances, Å": {"Ni": [2.3, 2.32, 2.36, 2.38], "Si": [2.67, 2.68, 2.71, 2.72, 2.72]}, "guest's Bader charge, e": 0.48, "guest's Bader volume, Å³": 13.7, "guest's moment, μB": 0.0, "relaxation volume, Å³": -6.5, "atoms around the guest (x y z from it, Å)": "Ni -1.46 1.36 1.15; Ni 1.40 -1.37 1.25; Ni 1.35 1.36 -1.39; Ni -1.35 -1.36 -1.41; Si 0.01 -2.66 -0.03; Si 2.68 0.02 -0.03; Si 0.00 0.01 -2.71; Si 0.00 2.72 0.00; Si -2.72 -0.03 -0.09; Si -0.20 1.36 2.85"}, "path": {"about": "Energies here are r²SCAN's with the quicker settings, over form A, which is the lowest with the final ones. These hops can be repeated without end, and each round advances the guest by 1.9 Å along [1 -1 0] on average.", "forms": {"A": {"energy, eV": 0.0, "form": "The guest is on a site of Si, 0.11 Å from its centre. Empty site: Si (2.6 Å from the guest)."}, "B": {"energy, eV": 0.0, "form": "The guest is on a site of Si, 0.02 Å from its centre. Empty site: Si (3.8 Å from the guest)."}}, "hops": [{"from": "A", "to": "B", "in which": "an atom of Si moves 2.48 Å", "top, eV": 1.37}, {"from": "B", "to": "A", "in which": "an atom of Si moves 2.48 Å", "top, eV": 1.37}, {"from": "A", "to": "A", "in which": "the guest moves 2.48 Å", "top, eV": 1.38}]}, "notes_on_the_results": {"doubts": ["A host atom's hop limits the path, and atoms can take wrong sites well under its top. Cycles with two host atoms on wrong sites weren't tried, so the barrier is an upper bound."]}, "run_times": ["r²SCAN relaxation of the perfect supercell, in our DFT code (192 atoms): 103 s on 16 vCPUs (AMD EPYC).", "r²SCAN single points at the full cutoff, on the fine mesh with a search for lower electronic states, and on the coarse mesh, in our DFT code, 5 runs (191 to 192 atoms): 65 to 73 s each on one H100.", "single points in PBEsol, RPBE, optB86b-vdW, in our DFT code, 3 runs (191 to 192 atoms): 13 to 25 s each on one H100.", "relaxations of a reference crystal or molecule in each functional, in our DFT code, 6 runs (1 to 8 atoms): 6 to 19 s each on 8 vCPUs (AMD EPYC).", "a search for forms and paths with the learned potential PET-MAD-S 1.6, which only proposes structures (191 atoms): 1,988 s on 16 vCPUs (AMD EPYC).", "a stretch of the search for the lowest path, which is many r²SCAN relaxations and elastic bands, in our DFT code (191 atoms): 74 s on one H100.", "a search for single sites' forms with the learned potential PET-MAD-S 1.6, which only proposes structures (191 atoms): 417 s on 8 vCPUs (AMD EPYC).", "r²SCAN relaxations of one site, in our DFT code (191 atoms): 251 s on 8 vCPUs (AMD EPYC)."]}